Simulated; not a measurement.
{"formula": "AcCdCr2O8", "space_group": "I-4m2", "property": "magnetic ordering temperature, exchange couplings and magnons", "method": {"name": "r²SCAN+U (U = 1 eV on Cr) fit to collinear orders' energies, with a classical Monte Carlo", "program": "The DFT code and UppASD 6.0.2", "known_error": "On oxides and fluorides with a U it was mostly too low, and came within a quarter of the measured ordering temperature for 7 of 9 in our first test but only 1 of 11 in a second, where it gave 0.1 to 2 times the measured one, and it was far too high for a ferromagnetic iodide."}, "notes": ["These values belong to the calculated collinear order, which may well not be the real one, and another order would have others.", "The couplings are from the energies of collinear orders, with the relaxed crystal held. 6 runs were made, in cells of up to 24 atoms. The k-meshes have 48 to 63 points.", "They are fitted to E = −Σ J e·e over pairs of unit vectors, so a positive J favours parallel spins. There are 3 couplings, out to 7.4 Å, which take in those of longer bonds. They have as many terms as there are energies, so nothing tests the fit.", "The model leaves out anisotropy, which can hold a collinear order against a small gain.", "The Curie–Weiss temperature is much rougher than an ordering temperature, and can have the wrong sign where couplings compete.", "A coupling's neighbours are the number of such pairs that an atom of its first site has, on average.", "With the same couplings, quantum spins S would have mean-field and Curie–Weiss temperatures (S + 1)/S times as large as these classical ones.", "With a U the couplings and magnons may still be too strong. Classical spins order too low, which can hide that in the temperature.", "An element's sites are numbered as they come in the structure.", "The values leave out spin–orbit coupling.", "The remaining notes are on the crystal's structure and ground state.", "r²SCAN+U can choose the wrong magnetic order, or give one to a crystal that really has none."], "caution": "Some of these results are doubtful; see the notes after them.", "structure": {"cell": {"a": 7.444, "c": 6.5}, "sites": [["Cd", "2a", 0, 0, 0], ["Cr", "2b", 0, 0, 0.5], ["Cr", "2c", 0, 0.5, 0.25], ["Ac", "2d", 0, 0.5, 0.75], ["O", "8i", 0.1752, 0, 0.3351], ["O", "8i", 0.3233, 0, 0.9026]], "relaxed_in": "r²SCAN+U (U = 1 eV on Cr)", "starting_structure": "a calculated one from the Alexandria database"}, "values": {"neel_temperature_K": null, "mean_field_temperature_K": null, "curie_weiss_temperature_K": -20, "model_keeps_the_order": false, "magnon_bandwidth_meV": null, "mean_spins_with_what_they_induce_μB": {"Cr1": 1.0}, "chief_couplings": [{"pair": "Cr1–Cr1", "distance_Å": 6.19, "neighbours": 8, "spins": "half opposed", "J_meV": 0.41}, {"pair": "Cr1–Cr1", "distance_Å": 6.5, "neighbours": 2, "spins": "opposed", "J_meV": -4.85}, {"pair": "Cr1–Cr1", "distance_Å": 7.44, "neighbours": 4, "spins": "half opposed", "J_meV": 0.31}]}, "ground_state": {"method": "r²SCAN+U", "program": "dft", "energy_above_hull_meV_per_atom": 70, "magnetic_order": "antiferromagnetic"}, "notes_on_the_results": {"notes": ["All of one atom's couplings add up to: Cr1 +9.70 meV. In such a sum each counts as positive where it favours this order. In the model, parallel spins lie 7.4 meV per spin above this order, with the structure held.", "Cooled in UppASD, the model ends in a spiral or canted state, 0.69 meV per spin below this order. That gain is 12.4% of the cooled state's energy. In that state the Cr1–Cr1 pairs at 6.19 Å that are opposed in this order have a mean cosine of 0.00, and the Cr1–Cr1 pairs at 6.19 Å that are parallel in this order have a mean cosine of +0.12.", "In a classical Monte Carlo (UppASD) the cooled state orders at 19 K, against 42 K in mean field. Since that state isn't the collinear order that was calculated, neither of its temperatures is given as a value.", "The remaining notes are on the crystal's structure and ground state.", "In our tests on oxides of tetravalent or pentavalent Cr, so narrow a gap in r²SCAN with a U was typically a quarter of HSE06's. So it may be several times too narrow, though the only one that we could set against measurement was too wide."]}, "run_times": {"this_property": ["r²SCAN+U single point, 2 runs (24 atoms, 63 k-points, spin-polarised): 63 to 69 s each on 16 vCPUs (Intel Xeon).", "r²SCAN+U single point, 4 runs (24 atoms, 48 k-points, spin-polarised): 3.7 to 6.3 min each on 4 vCPUs (Intel Xeon), summing to 19 min.", "UppASD, classical Heisenberg Monte Carlo temperature scan with the model's ground state (2 spins and 14 couplings per cell, supercells of some thousands of spins): 42 s on 16 vCPUs (Intel Xeon).", "Together these used 2.0 vCPU-hours."]}}